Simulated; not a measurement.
{"formula": "Na3Al(BO3)2", "space_group": "P-3m1", "property": "band gap", "method": {"name": "HSE06, without phonons or spin–orbit coupling, but for the values that name the coupling", "program": "dft", "known_error": "In our tests on crystals other than halides to which it gave 4 to 6 eV, HSE06 missed 14 measured band gaps by 0.4 eV on average, nearly always too narrow, and 28 edges of absorption by as much, either way."}, "structure": {"cell": {"a": 5.003, "c": 5.838}, "sites": [["Na", "1a", 0, 0, 0], ["Na", "2d", "1/3", "2/3", 0.2597], ["Al", "1b", 0, 0, 0.5], ["B", "2d", "1/3", "2/3", 0.6992], ["O", "6i", 0.175, 0.825, 0.7005]], "relaxed_in": "r²SCAN", "starting_structure": "a calculated one from the Alexandria database"}, "values": {"band_gap_eV": 4.62, "gap_type": "direct", "valence_top_at": "Γ", "conduction_bottom_at": "Γ", "least_direct_gap_eV": 4.62, "band_gap_with_spin_orbit_eV": 4.62}, "ground_state": {"method": "r²SCAN", "program": "dft", "energy_above_hull_meV_per_atom": 52, "band_gap_eV": 3.51, "magnetic_order": "none"}, "notes_on_the_results": {"notes": ["Spin–orbit coupling doesn't change the gap in r²SCAN on this structure, and so is taken not to change HSE06's."]}, "run_times": {"this_property": ["HSE06 single point (12 atoms, 4×4×4 k-mesh): 11 s on 16 vCPUs (Intel Xeon).", "r²SCAN+SOC single point with band energies (12 atoms, 100 k-points, with a search for the band edges over many further k-points): 7 s on 16 vCPUs (Intel Xeon).", "Together these used 4.8 vCPU-minutes.", "Of these, the runs added for a study of the band edges with spin–orbit coupling (methods run: r²SCAN+SOC) used 1.9 vCPU-minutes.", "A calculation may also rest on runs that weren't added for it."]}}